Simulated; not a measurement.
{"property": "segregation of a dopant, solute or vacancy to a planar fault", "host": "Ru", "host_structure": "hcp", "fault": "I1 stacking fault on (0 0 0 1)", "guest": "Sb on a site of Ru", "series": ["Guests on sites of Ru at the I1 stacking fault on (0 0 0 1) in hcp Ru"], "definition": "A segregation energy is that of the cell with the guest at a site, less that with it at the reference, 10.7 Å from the fault's middle. A negative one means that the fault binds the guest.", "method": "r²SCAN, with plane waves and PAW, in a fixed periodic cell of 132 sites, in which the faults lie 23 Å apart and the guest 9.4 Å from its images. The learned potential PET-MAD, which knows no charge, relaxed 15 starts, with the guest or its neighbours pushed off each site. r²SCAN relaxed every atom, from each ideal site, keeping each start's symmetry. The plane waves faded out smoothly about a cutoff of 450 eV, with Gaussian smearing of 0.2 eV, and energies are taken to zero width. It was relaxed on 4×4×1 k-points, and its energy is on 7×7×2. The DFT code's search for lower electronic states ran on each final structure, on the coarser mesh, and included magnetic ones. PBEsol and RPBE repeated the main sites as single points on r²SCAN's structures, at 360 and 360 eV. The structures were scaled by 0.996 for PBEsol and 1.011 for RPBE, which brings the pure host to that functional's own volume. There is no spin–orbit coupling, and no vibration or temperature. Neighbours are listed out to 3.22 Å, or to 1.22 times the nearest one's distance if that is more.", "known_errors": "No segregation energy has been checked directly. The changes that they imply in an intrinsic fault's energy missed their check against four measured alloys of Cu and Ag, with 5 to 10% of solute: all fell, as measured, but the median error was 75% (8 mJ/m²), and the three of Cu fell too far. Wider or longer cells, or denser k-meshes, moved the energies of ten substitutional solutes in nonmagnetic elemental metals by 0.005 eV (5%) on average, and at most by 0.02. Larger cells weren't tried in compounds. A search with three times the starts and no symmetry changed one of 13 cases drawn at random, none of them an interstitial, by over 0.01 eV. That was Ni in TiN, by 0.06, which can leave its site in several directions. A metal's expansion is an estimate, corrected by the finer mesh's stress and a guessed stiffness, and can differ by 0.05 Å from its relaxed structure's.", "doubts": ["Some of these results are doubtful; see the notes after them."], "segregation_energy_on_the_site_nearest_the_fault's_middle_eV": {"r2SCAN": -0.541, "PBEsol": -0.517, "RPBE": -0.502}, "agreement": "The methods agree on the sign. They span 0.039, or 8% of their mean size.", "sites": [{"height_ang": 0.0, "segregation_energy_eV": {"r2SCAN": -0.541, "PBEsol": -0.517, "RPBE": -0.502}, "r2SCAN": {"without_the_guest": {"stacking": "cubic", "neighbours_ang": "6 Ru at 2.673, 6 Ru at 2.704", "bader_charge_e": -0.01}, "neighbours_ang": "6 Ru at 2.729, 6 Ru at 2.805", "move_off_the_site_ang": 0.0, "bader_charge_e": 0.36, "segregation_on_the_coarser_mesh_eV": -0.544}}, {"height_ang": -2.17, "segregation_energy_eV": {"r2SCAN": -0.374, "PBEsol": -0.36, "RPBE": -0.344}, "r2SCAN": {"without_the_guest": {"stacking": "hexagonal", "neighbours_ang": "3 Ru at 2.622, 3 Ru at 2.673, 6 Ru at 2.704", "bader_charge_e": 0.0}, "neighbours_ang": "6 Ru at 2.738, 6 Ru at 2.758", "move_off_the_site_ang": 0.06, "bader_charge_e": 0.39, "segregation_on_the_coarser_mesh_eV": -0.395}}, {"height_ang": -4.28, "segregation_energy_eV": {"r2SCAN": 0.115}, "r2SCAN": {"without_the_guest": {"stacking": "hexagonal", "neighbours_ang": "3 Ru at 2.622, 3 Ru at 2.643, 6 Ru at 2.704", "bader_charge_e": 0.01}, "neighbours_ang": "3 Ru at 2.701, 3 Ru at 2.711, 6 Ru at 2.757", "move_off_the_site_ang": 0.01, "bader_charge_e": 0.45, "segregation_on_the_coarser_mesh_eV": 0.105}}, {"height_ang": -8.55, "segregation_energy_eV": {"r2SCAN": -0.053}, "r2SCAN": {"without_the_guest": {"stacking": "hexagonal", "neighbours_ang": "3 Ru at 2.641, 3 Ru at 2.649, 6 Ru at 2.704", "bader_charge_e": 0.0}, "neighbours_ang": "5 Ru at 2.716, 1 Ru at 2.719, 6 Ru at 2.762", "move_off_the_site_ang": 0.01, "bader_charge_e": 0.42, "segregation_on_the_coarser_mesh_eV": -0.091}}, {"height_ang": -10.68, "role": "the reference", "stands_at_eV": 0.0, "r2SCAN": {"without_the_guest": {"stacking": "hexagonal", "neighbours_ang": "6 Ru at 2.640, 6 Ru at 2.704", "bader_charge_e": 0.0}, "neighbours_ang": "1 Ru at 2.705, 2 Ru at 2.711, 3 Ru at 2.717, 6 Ru at 2.759", "move_off_the_site_ang": 0.01, "bader_charge_e": 0.43}}], "change_in_the_fault's_energy_for_each_percent_of_those_sites_mJ_per_m2": {"about": "It's an estimate for dilute guests spread at random, with no segregation. One part sums the energies on the 5 atomic planes of Ru nearest the fault, and is uncertain by about 6.7, from the reference alone. The other is from the fault's own stress, as each per cent changes the lattice by +0.146%, taken as alike along all axes.", "r2SCAN": -24.7, "its_parts": {"from_the_sites": -26.8, "from_the_lattice": 2.1}}, "relaxation_volume_at_the_reference_from_the_cell's_pressure_r2SCAN_ang3": 5.9, "clean_fault_r2SCAN": {"energy_mJ_per_m2": 353, "expansion_along_the_normal_ang": 0.04, "volume_for_each_site_ang3": 13.52}, "perfect_crystal_r2SCAN": {"space_group": "P6_3/mmc (194)", "unstrained_cell_to_which_the_indices_refer": {"a_ang": 2.704, "b_ang": 2.704, "c_ang": 4.263, "alpha": 90.0, "beta": 90.0, "gamma": 120.0}, "bulk_modulus_at_fixed_shape_and_sites_GPa": 338}, "structures_r2SCAN": {"about": "The atoms are those nearest the guest, in Å from it, with z along the fault's normal.", "cell_ang": [[8.113, -4.684, 0.0], [0.0, 9.368, 0.0], [-1.352, 0.781, 23.483]], "at_a_height_of_0.0_ang": ["Sb 0.000 0.000 0.000", "Ru 0.004 1.586 -2.220", "Ru 1.371 0.797 2.220", "Ru -1.371 -0.797 -2.220", "Ru -0.004 -1.586 2.220", "Ru -1.376 0.794 2.221", "Ru 1.376 -0.794 -2.221", "Ru 2.804 0.001 0.002", "Ru 1.401 -2.429 0.002", "Ru -2.804 -0.001 -0.002", "Ru -1.401 2.429 -0.002", "Ru 1.404 2.431 0.000", "Ru -1.404 -2.431 0.000", "Ru 2.696 -1.557 2.171", "Ru -2.696 1.557 -2.171", "Ru -0.003 3.122 2.171", "Ru 2.705 1.558 -2.171", "Ru -2.705 -1.558 2.171", "Ru 0.003 -3.122 -2.171", "Ru 0.006 -0.003 -4.288", "Ru -0.006 0.003 4.288", "Ru 1.346 -3.898 2.183", "Ru -1.346 3.898 -2.183", "Ru 1.356 3.900 -2.182", "Ru 2.700 3.125 2.182", "Ru -2.700 -3.125 -2.182", "Ru -1.356 -3.900 2.182", "Ru 2.708 -3.123 -2.181", "Ru 4.059 -0.784 -2.181", "Ru -4.059 0.784 2.181"], "at_the_reference": ["Sb 0.000 0.000 0.000", "Ru -1.376 0.794 2.189", "Ru 1.385 0.797 2.190", "Ru 0.002 -1.598 2.190", "Ru 1.372 0.802 -2.203", "Ru -0.009 -1.589 -2.203", "Ru -1.383 0.798 -2.202", "Ru 2.757 -0.011 -0.006", "Ru 1.388 -2.382 -0.006", "Ru 1.367 2.397 -0.007", "Ru -1.393 -2.382 -0.007", "Ru -2.760 -0.012 -0.009", "Ru -1.370 2.396 -0.009", "Ru -2.704 -1.566 2.131", "Ru 0.004 3.124 2.131", "Ru 2.701 -1.559 -2.144", "Ru 2.712 -1.566 2.132", "Ru -2.712 -1.560 -2.144", "Ru -0.005 3.129 -2.144", "Ru 0.003 -0.002 4.260", "Ru -0.010 0.006 -4.264", "Ru -4.054 0.781 2.134", "Ru -2.703 3.120 2.134", "Ru 4.053 0.786 -2.149", "Ru 1.346 -3.903 -2.149", "Ru 1.355 -3.909 2.136", "Ru -2.714 3.128 -2.149", "Ru 4.051 2.341 -0.008", "Ru -0.002 -4.678 -0.008", "Ru -4.055 2.341 -0.007"]}, "notes_on_the_results": {"doubts": ["The two farthest sites differ by 0.053 eV, or 10% of the largest energy near the fault, so the reference is that uncertain."]}, "run_times": ["r²SCAN relaxation of the perfect crystal, in the DFT code (2 atoms): 19 s on 8 vCPUs (AMD EPYC).", "r²SCAN relaxation of a fault, with single points of it and of the perfect crystal, in the DFT code (11 atoms): 214 s on 16 vCPUs (AMD EPYC).", "a search of a guest's sites and forms on the learned potential PET-MAD (132 atoms): 69 s on 16 vCPUs (AMD EPYC).", "r²SCAN runs of the wide cell without a guest, in the DFT code, 2 runs (132 atoms): 160 to 324 s each on 16 vCPUs (AMD EPYC).", "r²SCAN relaxation and single point of a guest at one site, in the DFT code, 5 runs (132 atoms): 2,148 to 3,941 s each on 16 vCPUs (AMD EPYC, Intel Xeon).", "PBEsol search for the perfect crystal's volume, in the DFT code (2 atoms): 7 s on 8 vCPUs (AMD EPYC).", "PBEsol single points on r²SCAN's structures, in the DFT code, 3 runs (132 atoms): 866 to 1,580 s each on 16 vCPUs (AMD EPYC, Intel Xeon).", "RPBE search for the perfect crystal's volume, in the DFT code (2 atoms): 9 s on 8 vCPUs (AMD EPYC).", "RPBE single points on r²SCAN's structures, in the DFT code, 3 runs (132 atoms): 699 to 1,094 s each on 16 vCPUs (AMD EPYC, Intel Xeon)."]}